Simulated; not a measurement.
{"formula": "MgRuBi", "space_group": "P4/nmm", "property": "optical response and colour of a metal", "method": {"name": "r²SCAN", "program": "dft", "known_error": "In our tests on 21 metals, its reflectance near 633 nm missed the measured one by 4 percentage points in the median, but by 19 to 28 in copper, TiN and AuAl₂, and in an earlier test by 38 in VN."}, "notes": ["The spectrum is that of independent particles, without local fields or spin–orbit coupling. The free electrons' damping isn't calculated, but taken as 0.1 eV. The transitions between bands are smeared by 0.1 eV, and their lifetimes, which would smooth peaks and dips, are left out.", "A reflectance is a flat surface's at normal incidence, and the colour is that of its mirror reflection in daylight. They and ε are means over polarisations. The film is free-standing and has that mean ε, and the sunlight is AM1.5G. The sphere is far smaller than the wavelength, and a value for a range is a mean over photon energy. The dip is the lowest clear local minimum from 390 to 750 nm, and its place is only rough.", "The lowest plasmon is taken as the first energy at which ε₁ rises through zero with an ε₂ under 2, or under 5 if that zero is sharp. The strongest peak of energy loss can lie far higher."], "structure": {"origin_choice": 2, "cell": {"a": 4.449, "c": 6.304}, "sites": [["Mg", "2c", 0.25, 0.25, 0.2512], ["Ru", "2a", 0.75, 0.25, 0], ["Bi", "2c", 0.25, 0.25, 0.7358]], "relaxed_in": "r²SCAN", "starting_structure": "a calculated one from the Alexandria database"}, "values": {"unscreened_plasma_energy_of_free_electrons_eV": 3.44, "least_unscreened_plasma_energy_over_polarisations_eV": 2.56, "polarisation_of_plasmon_and_onset": "across c", "lowest_plasmon_eV": 0.77, "interband_onset_eV": null, "width_of_clear_window_above_plasmon_eV": 0.0, "reflectance_percent": {"450 nm": 37, "550 nm": 37, "633 nm": 42, "650 nm": 44}, "permittivity_at_633_nm": {"ε1": 4.2, "ε2": 15}, "dip_in_reflectance": {"wavelength_nm": 430, "reflectance_percent": 36}, "interband_ε2": {"0.5 eV": 6.0, "0.75 eV": 6.8, "1 eV": 10, "1.25 eV": 14, "1.5 eV": 12, "2 eV": 13, "3 eV": 8.8, "5 eV": 8.6}, "colour_CIELAB": {"L*": 68, "a*": 1, "b*": 1, "C*": 2}, "sunlight_absorbed_by_an_opaque_piece_percent": 58, "daylight_through_a_10_nm_film_percent": 37, "width_of_hyperbolic_range_eV": 0.0, "absorption_of_a_small_sphere_in_water_um2_per_um3": {"400 to 700 nm": 12, "700 to 1350 nm": 5.8}, "mean_interband_ε2_from_800_to_2500_nm": 10}, "ground_state": {"method": "r²SCAN", "program": "dft", "energy_above_hull_meV_per_atom": 80, "magnetic_order": "none"}, "notes_on_the_results": {"notes": ["The free electrons' plasma energy is 3.44 eV (3.8 across c and 2.6 along c). The plasmon is given for light polarised across c, where the crystal conducts best. With the transitions between bands, the lowest plasmon lies at 0.77 eV, where that polarisation's ε₁ rises through zero and ε₂, with the free electrons' part, is 4.8. With such a loss a zero counts only if its width is under a fifth of its energy, and this one's width is 0.11 eV, which depends on the assumed damping. By axis, the lowest plasmons are: 0.77 eV across c and none under 8 eV (a zero at 0.51 eV is too damped) along c.", "Up to 8 eV, the mean ε₂ of the transitions between bands has local peaks of 14 at 1.3 eV, 17 at 1.8 eV and 14 at 3.8 eV. For light polarised across c, the ε₂ of the transitions between bands is already over 1 at 0.3 eV, the lowest energy that is looked at, so no onset is given. It is over 1 at the plasmon, so no clear window, in which it would stay under 1, opens there.", "At 633 nm, by axis, ε is 4.2 + 19i across c and 4.1 + 6.1i along c. Depending on the polarisation, it reflects 50% across c and 27% along c, a contrast of 23 points.", "Between 0.5 and 5 eV, a small sphere of it in water absorbs with its most prominent peak at 0.74 eV, where its cross-section for each volume is 12 μm² per μm³ and ε is −2.7 + 5.0i for the polarisation that absorbs most. By 5 eV that cross-section has risen further, to 50. The sphere's plasmon needs ε₁ near −3.5 and a small ε₂.", "From 5.39 eV to 6.17 eV, ε₁ is negative for one polarisation and positive for another, and that is the widest of several such stretches. But to count as hyperbolic it has to be larger in size than ε₂ in both, and no such range is 0.05 eV wide. Within that stretch it comes nearest at 5.60 eV, where ε is 0.92 + 8.7i across c and −1.1 + 11i along c."]}, "run_times": {"this_property": ["r²SCAN single point with independent-particle optics (6 atoms, 490 k-points, 245-point k-mesh for the optics, 89 bands, k·p interpolation between the k-points): 45 s on 4 vCPUs (AMD EPYC)."]}}